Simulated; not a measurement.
{"formula": "NaLiNH", "space_group": "Pnma", "property": "electric field gradients and quadrupole couplings", "method": {"name": "r²SCAN", "program": "dft", "known_error": "In our tests on 74 crystals, 83 quadrupole couplings of various elements lay typically 10% from the measured ones, and within 25% four times in five, though small ones can be far off."}, "notes": ["The gradients are for atoms at rest. Vzz is the tensor's principal value of largest size. A coupling is the size of eQVzz/h, for the isotope's tabulated quadrupole moment Q (Stone, IAEA, INDC(NDS)-0833, 2021).", "Our tests had no ²H, and no ¹⁴N in a molecule. Where water or a CH₃, NH₃ or NH₄ group turns, a measured coupling is an average, and can be far smaller.", "The remaining notes are on the crystal's structure and ground state.", "The gap in r²SCAN is typically 20 to 30% too narrow, by our tests."], "structure": {"cell": {"a": 8.837, "b": 3.792, "c": 5.408}, "sites": [["Na", "4c", 0.1816, 0.25, 0.0476], ["Li", "4c", 0.0368, 0.25, 0.5966], ["N", "4c", 0.4311, 0.25, 0.2224], ["H", "4c", 0.4281, 0.25, 0.4117]], "relaxed_in": "r²SCAN", "starting_structure": "a calculated one, made by putting other elements into a structure from the Materials Project or the Crystallography Open Database and relaxing it with the learned potential PET-OMat"}, "values": {"sites": {"Na": {"Vzz_1e21_V_per_m2": -2.03, "asymmetry": 0.51, "Vzz_axis": "towards a neighbouring N", "isotope": "23Na", "quadrupole_coupling_size_MHz": 5.12, "highest_NQR_line_MHz": 2.67}, "Li": {"Vzz_1e21_V_per_m2": 0.42, "asymmetry": 0.52, "isotope": "7Li", "quadrupole_coupling_size_MHz": 0.409, "highest_NQR_line_MHz": 0.213}, "N": {"Vzz_1e21_V_per_m2": 5.67, "asymmetry": 0.38, "isotope": "14N", "quadrupole_coupling_size_MHz": 2.8, "highest_NQR_line_MHz": 2.37}, "H": {"Vzz_1e21_V_per_m2": 3.91, "asymmetry": 0.01, "isotope": "2H", "quadrupole_coupling_size_MHz": 0.27, "highest_NQR_line_MHz": 0.203}}}, "ground_state": {"method": "r²SCAN", "program": "dft", "energy_above_hull_meV_per_atom": 0, "magnetic_order": "none"}, "run_times": {"this_property": ["r²SCAN single point with electric field gradients (16 atoms, 210 k-points): 12 s on 4 vCPUs (Intel Xeon)."]}}